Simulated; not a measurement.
{"formula": "IrP3", "space_group": "Im-3", "property": "point defect", "of": {"defect": "P vacancy"}, "method": {"name": "DD-RSH-CAM supercell at one k-point, with the atoms held where r²SCAN left them after a search in PBEsol, and corrected for its size, with a higher spin's energy counted from its closed shell's by a second code", "program": "VASP 6.6.1, with our DFT code for the band gap and the permittivities, our DFT code for the step to the valence-band top, our DFT code for the energy of a higher spin against its closed shell, and pydefect 0.10.1 for the correction", "known_error": "This sort of defect wasn't checked systematically, but donors' levels deeper than 0.1 eV were 0.4 eV from measured ones on average, and anion vacancies' 0.2 eV. Any check of this hybrid's levels against measurement, here or in the notes, used r²SCAN's step from the supercell's highest filled level to the valence-band top. None was repeated with the hybrid's own step, which is used here. That step is calculated in our DFT code, and is taken to be the same in VASP. None of those checks against measurement had a state whose energy was counted from its closed shell's by a second code, as one is here."}, "notes": ["A shallow level's depth isn't the hybrid's own, since the model takes its mass and permittivity from the study in r²SCAN."], "caution": "Some of these results are doubtful; see the notes after them.", "structure": {"cell": {"a": 8.043}, "sites": [["Ir", "8c", 0.25, 0.25, 0.25], ["P", "24g", 0, 0.1392, 0.3542]], "relaxed_in": "r²SCAN", "starting_structure": "a calculated one from the Materials Project"}, "values": {"host_band_gap_eV": 0.51, "stable_charges": null, "transition_levels": [{"charges": "0/-1", "above_valence_band_eV": 0.0, "below_conduction_band_eV": 0.51, "kind": "shallow acceptor"}, {"charges": "-1/-2", "above_valence_band_eV": 0.18, "below_conduction_band_eV": 0.33}, {"charges": "-2/-3", "above_valence_band_eV": null, "below_conduction_band_eV": null}]}, "ground_state": {"method": "r²SCAN", "program": "our DFT code", "energy_above_hull_meV_per_atom": 0, "magnetic_order": "none"}, "notes_on_the_results": {"notes": ["Charges from +3 to −3 were calculated, in a supercell of 64 atoms whose images lie 11.4 Å apart. There, at one mean-value k-point, away from Γ, VASP relaxed 22 defect structures with PBEsol, and then, with r²SCAN, the best at each charge that the defect held. A relaxation stops, often at its first step in the second functional, once it is predicted to gain under 4 meV more in the first or 8 meV in the second, and that gain is counted. One that runs out of steps may have up to 50 meV left. The size correction (after Kumagai and Oba) uses a static permittivity of 15.9.", "VASP then ran DD-RSH-CAM on four of the defect's structures and on the perfect cell, with the atoms held. Those are the states that were stable in r²SCAN or might become so, and the hybrid hasn't tested any other charge. The valence-band top is the perfect cell's highest level, moved by DD-RSH-CAM's own step from its k-point to the true top, and the gap of 0.5 eV is DD-RSH-CAM's by our DFT code. These values leave out spin–orbit coupling, which widens the ground state's gap by 0.06 eV. The step from the perfect cell's highest filled level to the valence-band top is 1.13 eV, by two DD-RSH-CAM runs in our DFT code on r²SCAN's structures: the perfect supercell at its one k-point, and the crystal's own cell on a k-mesh. Having only one k-point shifts that level, usually downwards through the exact exchange, and counting the step from it cancels that error. DD-RSH-CAM's share of exact exchange falls from 100% at short range to 8% at long range, which is the inverse of the crystal's electronic permittivity, and is half way between at 0.3 Å. Where a band edge is made of d levels whose shell isn't full, DD-RSH-CAM's gap can be far too wide: by 1 to 3 eV in the monoxides from MnO to NiO (Liu et al., 2020, J. Phys.: Condens. Matter 32, 015502). In our tests it is 0.7 eV too wide in TiO₂, whose shell is empty, and in LiCoO₂, whose cobalt has no moment, it is 6.5 eV where HSE06 gives 4.2.", "A carrier is widely spread in the hybrid. In so small a cell its exchange with itself and the size correction then make its level too deep, so that isn't settled.", "As the Fermi level rises through the gap, the defect's charge seems to go from 0 to −1, then −2, then −3. (0/−1) is shallow: no deeper state of its hole was found, and a hydrogen-like model with a calculated band mass of 0.16 free-electron masses binds it by under 0.01 eV. (−1/−2) lies 0.18 eV above the valence-band top and 0.33 eV below the conduction-band bottom. (−2/−3) isn't settled, and came out 0.46 eV above the valence-band top and 0.06 eV below the conduction-band bottom. No positive state was found to be stable in the gap.", "Counting from the valence-band top, the study from r²SCAN's energies, in HSE06's gap of 0.7 eV, has (0/−1) at 0.02 eV; (−1/−2) at 0.52 eV. That puts (0/−1) 0.70 eV and (−1/−2) 0.20 eV below HSE06's conduction-band bottom.", "At a charge of −1, its 2 nearest P (at first 2.24 to 2.35 Å away) move by up to 0.2 Å inwards, and its 2 nearest Ir (at first 2.35 Å away) move about 0.05 Å outwards. At a charge of −2, with one unpaired electron and 50% of the atoms' spin on two Ir, its 2 nearest P (at first 2.24 to 2.35 Å away) move by up to 0.2 Å inwards, and its 2 nearest Ir (at first 2.35 Å away) move about 0.05 Å outwards. At a charge of −3, with two unpaired electrons and 38% of the atoms' spin on two Ir, its 2 nearest P (at first 2.24 to 2.35 Å away) move by up to 0.2 Å inwards, and its 2 nearest Ir (at first 2.35 Å away) move about 0.1 Å outwards.", "Where a closed shell's last filled and first empty orbitals lay close in energy and were at least partly localised, our DFT code relaxed it in r²SCAN both without spin and as a triplet. For the charge of −1, where they lay 0.48 eV apart, the triplet was then relaxed in VASP too, and there it lies 0.03 eV higher than the closed shell. So the spin at −1 is unsure in r²SCAN. For the charge of −3, where they lay 0.29 eV apart, the triplet was then relaxed in VASP too, and there it lies 0.16 eV lower than the closed shell once the spread carriers have moved with the band edges (no higher or lower before), and so takes its place. So the spin at −3 is unsure in r²SCAN. Our DFT code then ran DD-RSH-CAM on both spins, each held at its own structure in r²SCAN. The higher spin's energy is VASP's for the closed shell plus our DFT code's difference, and its atoms' spins are our DFT code's, by Hirshfeld's partition. In DD-RSH-CAM the triplet at −1 is 0.11 eV higher than the closed shell. That is too near for DD-RSH-CAM to settle the spin. In DD-RSH-CAM the triplet at −3 is 0.04 eV lower than the closed shell, and takes its place. That is too near for DD-RSH-CAM to settle the spin. No state with opposed spins and no net moment was sought.", "At a charge of −3 a carrier has a wide orbital, which in so small a cell gains up to 0.14 eV too much by exchange with itself, so it may be bound that much less.", "This method can miss carriers that trap themselves on low-spin Co in its oxides, so it may miss one on Ir here, and a shallow level may in truth be deep. That near the conduction-band bottom, and at so high a charge, (−2/−3) may not lie in the gap at all, given the error of the correction for the cell's size.", "Each charge's spin was chosen in PBEsol, unless a triplet was run as above, and at a k-point that splits degenerate levels, so a higher one may be the true one.", "The remaining notes are on the crystal's structure and ground state.", "In r²SCAN, a gap as narrow as this crystal's is often half the real one, or less."]}, "run_times": {"this_property": ["Our DFT code, r²SCAN DFPT permittivity and Born charges with their ground state (16 atoms, 6×6×6 k-mesh, further k-points of its own for the field's response): 26 s on 16 vCPUs (AMD EPYC).", "Our DFT code, RPA@r²SCAN dielectric matrix at one q-point with its ground state (16 atoms, 2 k-points, 1,085 empty bands, 150 eV screening cutoff): 19 s on 16 vCPUs (AMD EPYC).", "Our DFT code, DD-RSH-CAM single point (16 atoms, 4×4×4 k-mesh): 25 s on 16 vCPUs (AMD EPYC).", "Our DFT code, DD-RSH-CAM's screened stand-in single point with band energies (16 atoms, 4×4×4 k-mesh, bands at 2 k-points): 47 s on 16 vCPUs (AMD EPYC).", "Our DFT code, r²SCAN single point (16 atoms, 32 k-points): 8 s on 4 vCPUs (AMD EPYC).", "Our DFT code, HSE06 single point with band energies (16 atoms, 4×4×4 k-mesh, bands at 2 k-points): 63 s on 16 vCPUs (AMD EPYC).", "Our DFT code, r²SCAN single point with band energies (16 atoms, 5×5×5 k-mesh, bands at 4 k-points): 10 s on 4 vCPUs (AMD EPYC).", "Our DFT code, r²SCAN DFPT Γ-point phonons, permittivity and Born charges with their ground state (16 atoms, 6×6×6 k-mesh, further k-points of its own for the field's response): 79 s on 16 vCPUs (AMD EPYC).", "pydefect, finite-size charge corrections, 32 runs: 2 to 4 s each on 4 vCPUs, summing to 84 s.", "Our DFT code, r²SCAN relaxation of a supercell's atoms, to compare its spins, 4 runs (63 atoms, 1 k-point): from 2.9 min (4 steps) to 13 min (spin-polarised, 7 steps) on 4 vCPUs (Intel Xeon), summing to 30 min.", "Our DFT code, DD-RSH-CAM single point of a supercell, to compare its spins, 4 runs (63 atoms, 1 k-point): from 66 s to 2.5 min (spin-polarised) on 4 vCPUs (Intel Xeon), summing to 7.3 min.", "Our DFT code, DD-RSH-CAM single point of the perfect supercell for the step to the valence-band top (64 atoms, 1 k-point): 60 s on 16 vCPUs (Intel Xeon).", "Our DFT code, DD-RSH-CAM single point with band edges for the step to the valence-band top (16 atoms, 125 k-points): 2.8 min on 16 vCPUs (Intel Xeon).", "Its runs, timed or not, include those on the perfect crystal, and the semilocal search for the defect's structures."]}}